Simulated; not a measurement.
{"formula": "Sc2VPt9", "space_group": "P4/mmm", "property": "plasma frequency and Fermi velocity", "method": {"name": "r²SCAN", "program": "The DFT code and BoltzTraP2 26.3.1", "known_error": "In our tests on 28 metals, its plasma frequencies missed the measured ones by 13% in the median and were mostly too high, most of all in the magnets Fe and FeSn, at 1.7 and 2.6 times the measured."}, "notes": ["BoltzTraP2 interpolated the bands from 1800 irreducible k-points. The sums over the Fermi surface are at 300 K, without spin–orbit coupling. The plasma frequency is Drude's, unscreened. All electrons are taken to have one mean free path λ, which isn't calculated. Correlations that make electrons heavier are left out.", "These are the figures of the magnetic order that is given, and can change much with that order.", "The remaining notes are on the crystal's structure and ground state.", "r²SCAN can give a metal moments that are too large, or that the real one lacks, and can choose the wrong order."], "caution": "The crystal's structure or ground state is in some doubt; see the notes after the results.", "values": {"plasma_frequency_eV": 3.88, "rms_fermi_velocity_1e5_m_per_s": 3.69, "resistivity_times_mean_free_path_1e-16_ohm_m2": 13.8, "lowest_plasma_frequency_eV": 3.23, "highest_plasma_frequency_eV": 4.17, "resistivity_times_mean_free_path_along_best_axis_1e-16_ohm_m2": 12.0, "resistivity_times_mean_free_path_along_worst_axis_1e-16_ohm_m2": 19.5, "spin_polarisation_of_current_percent": -2}, "structure": {"cell": {"a": 3.943, "c": 11.896}, "sites": [["Sc", "2g", 0, 0, 0.3333], ["V", "1a", 0, 0, 0], ["Pt", "1c", 0.5, 0.5, 0], ["Pt", "2e", 0, 0.5, 0.5], ["Pt", "2h", 0.5, 0.5, 0.3302], ["Pt", "4i", 0, 0.5, 0.1599]], "relaxed_in": "r²SCAN", "starting_structure": "a calculated one from the Alexandria database"}, "ground_state": {"method": "r²SCAN", "program": "dft", "energy_above_hull_meV_per_atom": 0, "magnetic_order": "ferromagnetic", "kind_of_order_is_decided_in_this_method": false}, "notes_on_the_results": {"notes": ["The plasma frequency is 4.17 eV in the ab plane and 3.23 along c, with a root mean square of 3.88.", "The resistivity times λ is 12.0 × 10⁻¹⁶ Ω m² in the ab plane and 19.5 along c, with a harmonic mean of 13.8.", "The mean plasma frequency is 2.71 eV for the majority spin and 2.77 eV for the minority spin, which add in squares. In these sums the two spins have 0.39 and 0.27 states per eV and atom, with root-mean-square velocities of 3.36 and 4.13 × 10⁵ m/s. With one relaxation time, the current's spin polarisation is 2%, in favour of the minority spin.", "The remaining notes are on the crystal's structure and ground state.", "The magnetic order is undecided, since the lowest states are too close to rank with confidence."]}, "run_times": {"this_property": ["r²SCAN single point with band energies, 14 runs (12 atoms, 648 k-points, spin-polarised): from 24 s (bands at 56 k-points) to 96 s (bands at 320 k-points) on 16 vCPUs, summing to 11 min.", "BoltzTraP2, band interpolation and Boltzmann transport, 5 runs (12 atoms): from 6 s (20 bands, 56 irreducible k-points) to 32 s (21 bands, 1,800 irreducible k-points) on 4 vCPUs (AMD EPYC), summing to 71 s.", "Together these used 3.0 vCPU-hours."]}}